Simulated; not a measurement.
{"formula": "Mo1.5W0.5B", "space_group": "I4/mcm", "property": "random alloy", "of": {"alloy": "(Mo1-xWx)2B", "x": 0.25}, "method": {"name": "r²SCAN on a special quasirandom cell of 48 atoms, at 0 K and without the entropy of mixing", "program": "The DFT code, and icet 4.0 for the arrangement", "known_error": "We have no test on such alloys, and in our tests on eight alloys of two metals, the mixing energy missed the measured or fitted one by 17 meV per atom on average, and by 48 in Cu–Au."}, "notes": ["Neither end member was found to have moments, and the cell was calculated without spin.", "The formation energy is relative to bcc Mo, bcc W and α-rhombohedral B."], "caution": "Some of these results are doubtful; see the notes after them.", "structure": {"cell": {"a": 5.557, "c": 4.736}, "sites": [[{"Mo": 0.75, "W": 0.25}, "8h", 0.1706, 0.6706, 0], ["B", "4a", 0, 0, 0.25]], "relaxed_in": "r²SCAN", "starting_structure": "one between the relaxed Mo2B and W2B, both begun in the structure of Mo2B, which is a measured one from the Crystallography Open Database"}, "values": {"mixing_energy_meV_per_atom": -8.2, "interaction_parameter_eV_per_shared_site": -0.066, "formation_energy_eV_per_atom": -0.319, "density_g_per_cm3": 11.2, "volume_Å3_per_atom": 12.19, "volume_above_vegards_law_percent": 0.1}, "ground_state": {"method": "r²SCAN", "program": "dft", "energy_above_hull_meV_per_atom": 33}, "notes_on_the_results": {"notes": ["The cell didn't keep the structure that is given, since the atoms of one kind of site moved 0.18 Å together, so its values are those of a distorted form.", "By a learned potential, Mo2B would distort in this structure and gain 10 meV per atom. Its energy and volume leave that out, while the alloy's cell was free to distort, so the mixing energy may be too low, and the departure from Vegard's law may be the distortion's.", "Among measured and predicted phases the hull is of MoB (I4_1/amd) and WMo (Pm-3m), and lies 41 meV per atom below the end members in this structure, from which the mixing energy is taken.", "The mixing energy takes the end members on the cell's own k-points, and would be −8.0 meV per atom with them on their usual meshes. In our tests on small cells of metals, the k-points left errors of up to 4 meV per atom in the mixing energy.", "The structure is the supercell's average, in Mo2B's symmetry, and the atoms lie up to 0.19 Å from its sites. A learned potential took the relaxation's first steps, and DFT finished it."]}, "run_times": {"this_property": ["r²SCAN single point, 11 runs: from 4 s (6 atoms, 8×8×8 k-mesh, light settings) to 12 s (12 atoms, 256 k-points, spin-polarised, light settings) on 4 vCPUs (AMD EPYC), summing to 82 s.", "r²SCAN relaxation (6 atoms, 8×8×8 k-mesh, 5 steps): 7 s on 4 vCPUs (AMD EPYC).", "r²SCAN relaxation (6 atoms, 11×11×11 k-mesh, 4 steps): 6 s on 16 vCPUs (AMD EPYC).", "r²SCAN single point with band energies (6 atoms, 9×9×9 k-mesh, bands at 248 k-points): 8 s on 4 vCPUs (AMD EPYC).", "The learned potential PET-MAD, first guess at the structure, which DFT may not use (6 atoms): 11 s on 4 vCPUs (AMD EPYC).", "r²SCAN single point, 7 runs (6 atoms): from 6 s (5×5×5 k-mesh, spin-polarised) to 14 s (12×12×12 k-mesh) on 4 vCPUs, summing to 67 s.", "r²SCAN single point (48 atoms, 6×6×6 k-mesh): 3.0 min on 16 vCPUs (Intel Xeon).", "r²SCAN relaxation (6 atoms, 8×8×8 k-mesh, 7 steps): 14 s on 4 vCPUs (Intel Xeon).", "r²SCAN relaxation, 2 runs (5 steps): 8 s (6 atoms, 11×11×11 k-mesh) and 2.0 min (48 atoms, 4×4×4 k-mesh) on 16 vCPUs (Intel Xeon).", "r²SCAN single point with band energies (6 atoms, 576 k-points, bands at 248 k-points): 17 s on 4 vCPUs (Intel Xeon).", "The learned potential PET-MAD, relaxations of the shaken end members, with the choice of their supercell (48 atoms): 2.2 min on 4 vCPUs (AMD EPYC).", "icet and the learned potential PET-MAD, search for a special quasirandom structure, and its relaxation to start DFT from (48 atoms): 30 s on 4 vCPUs (Intel Xeon).", "Together these used 1.8 vCPU-hours.", "Its runs, timed or not, include those on its pure end members."]}}